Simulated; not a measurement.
{"subject": "A step of wet etching: the Si–C bond of Si(OSiH₃)(OH)₂–CH₃, attacked in water by NH₂O⁻, with 3 further water molecules", "context": "The cluster is a free molecule that stands for one site of a low-k organosilicate, with no lattice to hold it. The etchant is met in alkalis with hydroxylamine. Clusters and etchants are crossed systematically, so this needn't be a workable etch, and one step's rate isn't a film's etch rate.", "cluster_smiles": "O[Si:1](O)(O[SiH3])[CH3:2]", "etchant_smiles": "[O-:3]N", "numbered_atoms": "1 is the centre, 2 leaves it, and 3 or an atom like it attacks. Protons on N, O, S and halogens are free to move, so the names are of the starting forms.", "total_charge": -1, "method": {"search": "A learned potential (OrbMol-v2), with a correction for the solvent that we fitted to DFT, searched at random for the complexes, intermediates and saddles, with protons passing directly or by way of the other molecules. It kept only paths on which the named etchant breaks the named bond, though a water may bind the centre too, and which leave the cluster's other bonds whole. So an attack by another of the molecules, on another bond or on a capping group may be faster. Most of that search ran on a quicker network that we taught to copy the potential, which then refined the lowest. All structures are closed shells, so no path by way of radicals, or of the solid's own electrons and holes, was searched.", "structures_and_vibrations": "B3LYP-D4 in PySCF, in a C-PCM continuum of water with SMD's radii (but at least 2 Å for metals), then converged the lowest candidates, followed each saddle downhill to both its ends by relaxations in short steps, and gave the vibrations, by differences of its forces. Its basis is def2-SVP on H to F, and def2-TZVP on heavier atoms without the main groups' f functions, with diffuse functions on N, chalcogens and halogens. Every structure, vibration and energy here is from DFT or beyond. ", "energies": "Final energies are single points by PySCF, in the def2-TZVPD basis with density fitting, in SMD's continuum of water at 25 °C, with SMD18's radii for Br and I and at least 2 Å for each metal. Elements past Kr have def2's scalar-relativistic core potentials, and there is no other relativity, no spin–orbit coupling and no counterpoise correction. The second continuum is C-PCM, with 1.2 times the van der Waals radii (1.32 Å for H, and at least 2.4 Å for metals) and no surface tensions. The values in a vacuum are on the same structures. There most ions with two or more negative charges don't bind their last electrons, which only the basis holds in. CCSD(T) is a composite estimate of its basis limit in a vacuum, with ωB97M-V's solvation energy added: Hartree–Fock in quadruple zeta, MP2's correlation extrapolated from triple and quadruple zeta (both by PySCF), and Psi4's DLPNO-CCSD(T) less its local MP2 in triple zeta, with its normal cut-offs, but for a tight one on pairs and looser ones on triples. The bases are jun-cc-pV(n+d)Z for H, B to F and Al to Cl, cc-pwCVnZ for the d block, and aug-cc-pwCVnZ less its highest diffuse shell for the heavier p block, with core potentials from Cu on. The d block's outer cores and the heavier p block's d shells are correlated, and other cores are frozen. On 14 small reactions of ours, the local approximation was 0.014 eV (0.6% of their mean size) from canonical CCSD(T) on average, and at most 0.04 eV (3%), and bound every complex a little too weakly.", "charges_and_bond_orders": "Charges, Wiberg's bond orders (both in intrinsic atomic orbitals) and frontier levels are ωB97M-V's in SMD. Atoms are numbered by their lines in that point's own structure, and angles are in degrees.", "free_energies": "A free energy adds to each method's energy the zero-point and thermal terms of a rigid rotor and harmonic oscillator, with Grimme's free-rotor entropy for soft modes, at 1 mol/L. Each state is the lowest arrangement that was found for it, with no symmetry number or entropy of conformers, so values are for one bond. Changes of conformer and of hydrogen bonds, the moves of protons away from an intermediate's centre or within the reactants' and products' complexes, and a metal's uptake of water are all taken to be fast.", "barriers_and_rates": "The barrier is the largest rise in free energy along the path, from the separate reactants, their complex, or any intermediate that is reached before that rise's top. B3LYP-D4, with estimated thermal terms, judges which minima off the path are so reached. But where such a minimum seemed deep enough to raise the barrier, and its way in lay within about 30 kJ/mol of that top, ωB97M-V at 25 °C settles it for all methods. Every method's barrier is along the path that is lowest by ωB97M-V, which needn't be its own lowest. Rates are Eyring's, with no tunnelling or recrossing. The continuum is that of pure water at 25 °C at every temperature, which is a rough stand-in for a hot or concentrated bath, and its own entropy is counted in the energy. Bringing molecules together costs a gas's entropy here, so a barrier from the separate reactants probably grows too fast with temperature, by roughly 15 kJ/mol in 100 K, and these rates give no reliable activation energy."}, "known_errors": "These calculations missed their check against measurements, in every method. On 31 measured rates of molecules in water, ωB97M-V's barriers are 13 kJ/mol (17%) off on average, which is over a hundredfold in rate. It orders 49 of 53 clearly different pairs of molecules' rates rightly, but its differences are about as far off as the measured ones are large. Against 19 etch rates of Si, Ge and their compounds, each taken as one site's barrier, it's 27 kJ/mol (30%) off, and orders only 16 of 21 clear pairs rightly, so it doesn't predict selectivities. Its 22 activation energies are 30 kJ/mol (51%) too low on average. No molecule tested an oxidation, fluoride's attack on Si, or any bond of Si or Ge but Si–O, and nothing tested HfO₂, ZrO₂, a low-k film or any III–V compound but AlN. In our own tests, three new searches in place of the one, with an earlier and less thorough way of following them up, moved 102 barriers by 4 kJ/mol (6%) on average, 13 of them by over 10, and by at most 26. Converging and vibrating the structures again in a triple-zeta basis on every atom moved 21 smaller cases' barriers by 1.2 kJ/mol (1.4%) on average, and by at most 4. The forces leave out the grid's response. Adding it, on a finer grid, moved 34 structures' free energies by 0.3 kJ/mol on average (0.4% of a typical barrier), and by at most 3.", "separate_reactants": {"about": "The zero of every level is the cluster alone at 1 mol/L, and the etchant together with its waters at 1 mol/L, each in the continuum. The etchant's waters are arranged as in a further search, for forms with fewer hydrogen bonds, whose softer vibrations lower the free energy. ", "cluster": {"centre": "Si2", "centre's_charge": 1.86, "centre's_neighbours": [{"atoms": "Si2–C1", "group": "CH₃, which leaves", "length_ang": 1.839, "bond_order": 0.8, "charge": -0.94}, {"atoms": "Si2–O3", "group": "OH", "length_ang": 1.648, "bond_order": 0.75, "charge": -0.91, "hydrogen_bonds_accepted": 0, "angle_from_the_leaving_atom": 107}, {"atoms": "Si2–O4", "group": "OH", "length_ang": 1.653, "bond_order": 0.74, "charge": -0.92, "hydrogen_bonds_accepted": 0, "angle_from_the_leaving_atom": 114}, {"atoms": "Si2–O5", "group": "O(Si)", "length_ang": 1.635, "bond_order": 0.72, "charge": -1.02, "hydrogen_bonds_accepted": 0, "angle_from_the_leaving_atom": 112}], "highest_filled_eV": -10.98, "lowest_empty_eV": 0.73}, "etchant_with_its_waters": {"molecules": "H₂NO⁻ + 3 H₂O", "highest_filled_eV": -8.154, "imaginary_modes_counted_as_real_per_cm": ["20i"]}}, "mechanism": "associative: the centre takes a new group, and the bond breaks afterwards", "lowest_path_found": [{"point": "the reactants' complex", "molecules": "Si₂CH₇O₃⁻ + H₃NO + 3 H₂O", "free_energy_at_25_C_kJ_per_mol": {"ωB97M-V": -14.2, "PBE0-D3(BJ)": -17.5, "r²SCAN-D4": -18.8, "LC-ωPBE-D3(BJ)": -11.7, "ωB97M-V in C-PCM": -19.6}, "energy_without_thermal_terms_by_ωB97M-V_kJ_per_mol": -91.6, "centre": "Si2", "centre's_charge": 1.79, "centre's_neighbours": [{"atoms": "Si2–C6", "group": "CH₃, which leaves", "length_ang": 1.856, "bond_order": 0.77, "charge": -0.94}, {"atoms": "Si2–O1", "group": "OH", "length_ang": 1.66, "bond_order": 0.74, "charge": -0.95, "hydrogen_bonds_accepted": 0, "angle_from_the_leaving_atom": 107}, {"atoms": "Si2–O3", "group": "O", "length_ang": 1.606, "bond_order": 0.9, "charge": -1.03, "hydrogen_bonds_accepted": 3, "angle_from_the_leaving_atom": 115}, {"atoms": "Si2–O4", "group": "O(Si)", "length_ang": 1.67, "bond_order": 0.66, "charge": -1.02, "hydrogen_bonds_accepted": 0, "angle_from_the_leaving_atom": 107}], "imaginary_modes_counted_as_real_per_cm": ["2i"]}, {"point": "saddle 1", "what": "Between the two ends of its descents, Si2–O7 forms.", "unstable_mode_per_cm": "108i", "that_mode_mostly_changes": ["Si2–O7"], "free_energy_at_25_C_kJ_per_mol": {"ωB97M-V": 32.0, "PBE0-D3(BJ)": 34.3, "r²SCAN-D4": 29.3, "LC-ωPBE-D3(BJ)": 37.2, "ωB97M-V in C-PCM": 32.3}, "energy_without_thermal_terms_by_ωB97M-V_kJ_per_mol": -43.0, "centre": "Si2", "centre's_charge": 1.77, "centre's_neighbours": [{"atoms": "Si2–C6", "group": "CH₃, which leaves", "length_ang": 1.864, "bond_order": 0.78, "charge": -0.92}, {"atoms": "Si2–O1", "group": "OH", "length_ang": 1.658, "bond_order": 0.76, "charge": -0.94, "hydrogen_bonds_accepted": 0, "angle_from_the_leaving_atom": 122}, {"atoms": "Si2–O3", "group": "OH", "length_ang": 1.677, "bond_order": 0.7, "charge": -0.89, "hydrogen_bonds_accepted": 1, "angle_from_the_leaving_atom": 116}, {"atoms": "Si2–O4", "group": "O(Si)", "length_ang": 1.709, "bond_order": 0.6, "charge": -1.04, "hydrogen_bonds_accepted": 0, "angle_from_the_leaving_atom": 100}, {"atoms": "Si2–O7", "group": "O(N)", "length_ang": 2.286, "bond_order": 0.24, "charge": -0.62, "hydrogen_bonds_accepted": 2, "angle_from_the_leaving_atom": 82}]}, {"point": "intermediate 1", "what": "an adduct", "molecules": "Si₂CH₁₀NO₄⁻ + 3 H₂O", "free_energy_at_25_C_kJ_per_mol": {"ωB97M-V": 17.5, "PBE0-D3(BJ)": 23.4, "r²SCAN-D4": 18.7, "LC-ωPBE-D3(BJ)": 24.6, "ωB97M-V in C-PCM": 14.9}, "energy_without_thermal_terms_by_ωB97M-V_kJ_per_mol": -67.0, "centre": "Si2", "centre's_charge": 1.76, "centre's_neighbours": [{"atoms": "Si2–C6", "group": "CH₃, which leaves", "length_ang": 1.882, "bond_order": 0.75, "charge": -0.93}, {"atoms": "Si2–O1", "group": "OH", "length_ang": 1.708, "bond_order": 0.66, "charge": -0.88, "hydrogen_bonds_accepted": 1, "angle_from_the_leaving_atom": 120}, {"atoms": "Si2–O3", "group": "OH", "length_ang": 1.695, "bond_order": 0.69, "charge": -0.92, "hydrogen_bonds_accepted": 0, "angle_from_the_leaving_atom": 122}, {"atoms": "Si2–O4", "group": "O(Si)", "length_ang": 1.797, "bond_order": 0.52, "charge": -1.04, "hydrogen_bonds_accepted": 0, "angle_from_the_leaving_atom": 94}, {"atoms": "Si2–O7", "group": "O(N)", "length_ang": 1.822, "bond_order": 0.49, "charge": -0.63, "hydrogen_bonds_accepted": 1, "angle_from_the_leaving_atom": 89}]}, {"point": "saddle 2", "what": "Between the two ends of its descents, Si2–C6 breaks and H12 moves from O1 to C6.", "unstable_mode_per_cm": "784i", "that_mode_mostly_changes": ["C6–H12", "O1–H12"], "free_energy_at_25_C_kJ_per_mol": {"ωB97M-V": 132.6, "PBE0-D3(BJ)": 136.8, "r²SCAN-D4": 130.0, "LC-ωPBE-D3(BJ)": 145.6, "ωB97M-V in C-PCM": 129.0}, "energy_without_thermal_terms_by_ωB97M-V_kJ_per_mol": 66.4, "centre": "Si2", "centre's_charge": 1.86, "centre's_neighbours": [{"atoms": "Si2–C6", "group": "CH₃, which leaves", "length_ang": 2.592, "bond_order": 0.21, "charge": -1.02}, {"atoms": "Si2–O1", "group": "OH", "length_ang": 1.655, "bond_order": 0.72, "charge": -0.93, "hydrogen_bonds_accepted": 2, "angle_from_the_leaving_atom": 74}, {"atoms": "Si2–O3", "group": "OH", "length_ang": 1.652, "bond_order": 0.75, "charge": -0.9, "hydrogen_bonds_accepted": 0, "angle_from_the_leaving_atom": 83}, {"atoms": "Si2–O4", "group": "O(Si)", "length_ang": 1.642, "bond_order": 0.7, "charge": -1.01, "hydrogen_bonds_accepted": 0, "angle_from_the_leaving_atom": 88}, {"atoms": "Si2–O7", "group": "O(N)", "length_ang": 1.711, "bond_order": 0.61, "charge": -0.64, "hydrogen_bonds_accepted": 1, "angle_from_the_leaving_atom": 172}], "other_changing_bonds": [{"atoms": "O1–H12", "length_ang": 1.074, "bond_order": 0.57}, {"atoms": "C6–H12", "length_ang": 1.664, "bond_order": 0.23}]}, {"point": "the products' complex", "molecules": "Si₂H₆NO₄⁻ + CH₄ + 3 H₂O", "free_energy_at_25_C_kJ_per_mol": {"ωB97M-V": -90.9, "PBE0-D3(BJ)": -81.6, "r²SCAN-D4": -93.0, "LC-ωPBE-D3(BJ)": -83.9, "ωB97M-V in C-PCM": -89.2}, "energy_without_thermal_terms_by_ωB97M-V_kJ_per_mol": -158.0, "centre": "Si2", "centre's_charge": 1.88, "centre's_neighbours": [{"atoms": "Si2–C6", "group": "CH₄, which leaves", "length_ang": 3.99, "bond_order": 0, "charge": -0.67}, {"atoms": "Si2–O1", "group": "O", "length_ang": 1.575, "bond_order": 0.99, "charge": -1.09, "hydrogen_bonds_accepted": 2}, {"atoms": "Si2–O3", "group": "OH", "length_ang": 1.653, "bond_order": 0.71, "charge": -0.92, "hydrogen_bonds_accepted": 0}, {"atoms": "Si2–O4", "group": "O(Si)", "length_ang": 1.64, "bond_order": 0.68, "charge": -1.02, "hydrogen_bonds_accepted": 0}, {"atoms": "Si2–O7", "group": "O(N)", "length_ang": 1.686, "bond_order": 0.63, "charge": -0.67, "hydrogen_bonds_accepted": 0}], "imaginary_modes_counted_as_real_per_cm": ["34i"]}], "barrier": {"at_25_C_kJ_per_mol": {"ωB97M-V": 146.8, "PBE0-D3(BJ)": 154.3, "r²SCAN-D4": 148.8, "LC-ωPBE-D3(BJ)": 157.3, "ωB97M-V in C-PCM": 148.5}, "range_over_the_methods_kJ_per_mol": 10.5, "that_range_as_percent_of_ωB97M-V's_barrier": 7, "by_ωB97M-V_it_runs": "from the reactants' complex to saddle 2", "its_parts_by_ωB97M-V_kJ_per_mol": {"energy_in_a_vacuum": 149.6, "the_continuum": 8.4, "zero_point_energy": -13.9, "thermal_enthalpy": 0.3, "minus_T_times_entropy": 2.5}, "the_same_rise_by_the_structures'_B3LYP-D4_kJ_per_mol": 179.1}, "rates": [{"celsius": 25, "barrier_by_ωB97M-V_kJ_per_mol": 146.8, "log10_of_the_rate_per_second_with_1_mol_per_L_of_etchant": {"ωB97M-V": -12.9, "PBE0-D3(BJ)": -14.2, "r²SCAN-D4": -13.3, "LC-ωPBE-D3(BJ)": -14.8, "ωB97M-V in C-PCM": -13.2}, "log10_of_the_dilute_rate_constant_from_the_separate_reactants_by_ωB97M-V_L_per_mol_s": -10.4}, {"celsius": 80, "barrier_by_ωB97M-V_kJ_per_mol": 147.0, "log10_of_the_rate_per_second_with_1_mol_per_L_of_etchant": {"ωB97M-V": -8.9, "PBE0-D3(BJ)": -10.0, "r²SCAN-D4": -9.2, "LC-ωPBE-D3(BJ)": -10.4, "ωB97M-V in C-PCM": -9.1}}], "another_path": {"mechanism": "direct: no adduct of the new group was found to lie on the path", "points": ["the reactants' complex", {"point": "saddle 3", "what": "Between the two ends of its descents, Si2–O7 forms, Si2–C6 breaks and H12 moves from N8 to C6.", "unstable_mode_per_cm": "1065i", "that_mode_mostly_changes": ["C6–H12", "N8–H12"], "free_energy_at_25_C_kJ_per_mol": {"ωB97M-V": 141.3, "PBE0-D3(BJ)": 136.1, "r²SCAN-D4": 124.8, "LC-ωPBE-D3(BJ)": 144.6, "ωB97M-V in C-PCM": 143.8}, "energy_without_thermal_terms_by_ωB97M-V_kJ_per_mol": 74.1, "centre": "Si2", "centre's_charge": 1.77, "centre's_neighbours": [{"atoms": "Si2–C6", "group": "CH₃, which leaves", "length_ang": 2.333, "bond_order": 0.35, "charge": -0.93}, {"atoms": "Si2–O1", "group": "O", "length_ang": 1.61, "bond_order": 0.87, "charge": -1.03, "hydrogen_bonds_accepted": 3, "angle_from_the_leaving_atom": 90}, {"atoms": "Si2–O3", "group": "OH", "length_ang": 1.686, "bond_order": 0.7, "charge": -0.92, "hydrogen_bonds_accepted": 0, "angle_from_the_leaving_atom": 81}, {"atoms": "Si2–O4", "group": "O(Si)", "length_ang": 1.738, "bond_order": 0.57, "charge": -1.03, "hydrogen_bonds_accepted": 0, "angle_from_the_leaving_atom": 169}, {"atoms": "Si2–O7", "group": "O(N)", "length_ang": 1.763, "bond_order": 0.58, "charge": -0.62, "hydrogen_bonds_accepted": 0, "angle_from_the_leaving_atom": 89}], "other_changing_bonds": [{"atoms": "C6–H12", "length_ang": 1.462, "bond_order": 0.32}, {"atoms": "N8–H12", "length_ang": 1.199, "bond_order": 0.52}]}, "the products' complex"], "barrier_at_25_C_kJ_per_mol": {"ωB97M-V": 155.5, "PBE0-D3(BJ)": 153.6, "r²SCAN-D4": 143.6, "LC-ωPBE-D3(BJ)": 156.4, "ωB97M-V in C-PCM": 163.4}}, "net_reaction": {"about": "That bond's reaction with the neutral reagent, between separate molecules in the continuum with no explicit water, each at 1 mol/L but for water, which is pure. Against eight measured equilibria, ωB97M-V's net reactions are 28 kJ/mol (109%) too favourable for the four in which HF replaces a borate's OH, and 6 (47%) off on average for the rest.", "smiles": "C[Si](O)(O)O[SiH3] + NO >> C + NO[Si](O)(O)O[SiH3]", "free_energy_at_25_C_kJ_per_mol": {"ωB97M-V": -86.0, "PBE0-D3(BJ)": -78.7, "r²SCAN-D4": -90.6, "LC-ωPBE-D3(BJ)": -79.9, "CCSD(T)": -88.0, "ωB97M-V in C-PCM": -91.0}, "energy_without_thermal_terms_by_ωB97M-V_kJ_per_mol": -88.4}, "other_saddles_or_held_points": {"about": "These are the structures' own B3LYP-D4 energies, with no thermal terms, above the reactants' complex. None is on the paths above.", "list": [{"between": ["the reactants' complex", "an adduct"], "is_a_saddle": true, "energy_kJ_per_mol": 87.7, "changing_bonds_ang": ["Si–O 2.33"]}, {"between": ["an adduct", "an adduct"], "is_a_saddle": true, "energy_kJ_per_mol": 125.6, "changing_bonds_ang": ["Si–O 2.28"]}, {"between": ["intermediate 1", "an adduct"], "is_a_saddle": true, "energy_kJ_per_mol": 144.4, "changing_bonds_ang": ["Si–O 2.60"]}, {"between": ["the products' complex", "an adduct"], "is_a_saddle": true, "energy_kJ_per_mol": 200.8, "changing_bonds_ang": ["Si–C 2.46", "C–H 1.50", "N–H 1.18"]}]}, "starts_in_the_search": 7435, "doubts": ["Some of these results are doubtful; see the notes after them."], "series": ["Si–CH₃, with OH or OSiH₃ on the centre, in which what changes is the number of OSiH₃ groups on the centre", "Si(OSiH₃)(OH)₂–CH₃ with each etchant"], "structures_ang": {"the separate cluster": ["C -0.397 -0.706 -1.971", "Si 0.187 -0.639 -0.228", "O 1.637 -1.423 -0.179", "O -0.876 -1.294 0.856", "O 0.368 0.902 0.288", "Si 0.000 2.008 1.450", "H -0.552 -1.749 -2.290", "H -1.351 -0.166 -2.078", "H 0.341 -0.245 -2.646", "H 2.095 -1.509 0.671", "H -1.137 -2.221 0.750", "H 0.542 1.575 2.761", "H 0.614 3.298 1.059", "H -1.471 2.168 1.558"], "the reactants' complex": ["O -1.913 1.289 -0.139", "Si -1.172 -0.008 0.586", "O 0.413 0.213 0.723", "O -1.476 -1.324 -0.395", "Si -0.848 -2.691 -1.035", "C -2.052 -0.310 2.191", "O 1.820 -0.452 -1.366", "N 1.256 0.246 -2.476", "O -0.054 2.586 -1.705", "O 1.763 -1.112 2.571", "O 1.307 2.691 0.760", "H -1.335 1.798 -0.761", "H 1.277 -0.166 -0.563", "H -0.371 -2.448 -2.421", "H 0.280 -3.206 -0.218", "H -1.913 -3.724 -1.082", "H -1.674 -1.226 2.673", "H -1.899 0.530 2.889", "H -3.137 -0.432 2.036", "H 0.728 -0.445 -3.020", "H 2.053 0.508 -3.064", "H 0.473 2.818 -0.908", "H 0.392 1.754 -2.034", "H 1.584 -0.658 3.406", "H 1.233 -0.606 1.886", "H 0.995 1.734 0.796", "H 2.270 2.640 0.671"], "saddle 1": ["O -1.007 -1.138 -0.766", "Si -0.639 0.358 -0.155", "O -0.146 0.430 1.446", "O -2.251 0.837 0.152", "Si -3.707 0.107 0.165", "C -0.075 1.765 -1.240", "O 1.485 -0.386 -0.556", "N 1.502 -1.782 -0.845", "O 3.081 0.744 -2.318", "O -1.605 -0.941 3.330", "O 2.684 0.056 1.672", "H -0.173 -1.679 -0.914", "H 0.808 0.302 1.624", "H -4.117 -0.354 -1.189", "H -4.716 1.086 0.644", "H -3.741 -1.071 1.077", "H -0.009 1.437 -2.290", "H 0.923 2.122 -0.944", "H -0.779 2.610 -1.188", "H 1.978 -2.262 -0.072", "H 2.095 -1.921 -1.670", "H 3.928 0.296 -2.183", "H 2.463 0.338 -1.633", "H -2.359 -1.310 2.847", "H -1.093 -0.448 2.644", "H 3.130 0.914 1.633", "H 2.340 -0.110 0.730"], "intermediate 1": ["O -0.010 -1.420 0.663", "Si -0.960 -0.026 0.391", "O -1.508 0.838 1.743", "O -2.450 -1.030 0.430", "Si -3.529 -1.703 -0.571", "C -1.256 0.589 -1.363", "O 0.579 0.948 0.455", "N 1.399 0.859 1.619", "O 2.217 -1.781 -0.963", "O 2.448 1.009 -1.455", "O 3.860 1.840 0.917", "H -0.552 -2.213 0.773", "H -2.365 0.507 2.044", "H -4.393 -0.692 -1.245", "H -4.423 -2.612 0.197", "H -2.883 -2.511 -1.646", "H -2.255 1.049 -1.439", "H -1.243 -0.264 -2.063", "H -0.514 1.321 -1.712", "H 1.476 -0.138 1.853", "H 0.869 1.281 2.388", "H 2.419 -0.854 -1.214", "H 1.427 -1.691 -0.382", "H 3.158 1.349 -0.875", "H 1.665 1.011 -0.836", "H 3.864 2.801 1.042", "H 2.958 1.534 1.249"], "saddle 2": ["O 1.016 -0.052 0.251", "Si -0.303 0.288 -0.689", "O -0.164 0.510 -2.320", "O -1.517 1.099 0.062", "Si -1.764 2.322 1.131", "C 1.103 2.464 -0.601", "O -1.045 -1.241 -0.879", "N -1.583 -1.834 0.311", "O 0.675 -3.157 -1.974", "O -0.252 -0.982 2.651", "O 2.559 -2.262 -0.074", "H 1.315 0.967 0.094", "H 0.363 1.288 -2.552", "H -1.944 3.609 0.418", "H -0.645 2.443 2.093", "H -3.010 2.011 1.874", "H 1.543 2.986 0.273", "H 1.862 2.510 -1.408", "H 0.260 3.098 -0.933", "H -2.598 -1.708 0.243", "H -1.423 -2.839 0.188", "H -0.002 -2.496 -1.710", "H 1.406 -2.970 -1.345", "H -0.821 -1.329 1.914", "H 0.436 -0.522 2.134", "H 2.015 -1.448 0.087", "H 2.519 -2.756 0.758"], "the products' complex": ["O 1.179 -1.130 -0.046", "Si 0.361 -0.618 -1.291", "O 1.319 -0.492 -2.631", "O -0.377 0.831 -1.073", "Si -1.386 1.902 -0.367", "C 2.425 2.544 -0.001", "O -0.845 -1.674 -1.812", "N -1.916 -1.871 -0.869", "O 0.721 -0.090 2.310", "O 0.465 -3.419 1.111", "O -1.899 -1.061 1.881", "H 2.748 1.520 -0.231", "H 0.925 -0.107 -3.428", "H -2.791 1.434 -0.468", "H -1.260 3.199 -1.076", "H -1.043 2.100 1.061", "H 3.293 3.150 0.296", "H 1.953 2.986 -0.890", "H 1.696 2.516 0.822", "H -2.756 -1.533 -1.348", "H -2.021 -2.888 -0.809", "H 0.752 0.874 2.232", "H 0.942 -0.435 1.387", "H 0.732 -2.571 0.650", "H -0.348 -3.178 1.582", "H -1.013 -0.690 2.088", "H -1.854 -1.299 0.923"], "saddle 3": ["O -0.285 0.923 -0.091", "Si 0.925 -0.137 -0.040", "O 2.537 0.279 -0.309", "O 1.192 -0.271 1.672", "Si 0.313 -0.900 2.891", "C 0.938 -0.231 -2.372", "O 0.397 -1.819 0.001", "N -0.269 -2.230 -1.151", "O -0.883 2.400 1.991", "O -2.562 -0.433 -0.314", "O -0.670 2.827 -1.847", "H 0.166 -1.357 -1.849", "H 3.014 0.344 0.532", "H 0.717 -2.302 3.186", "H -1.148 -0.900 2.614", "H 0.550 -0.099 4.122", "H 1.756 -0.792 -2.858", "H 0.099 -0.161 -3.092", "H 1.282 0.805 -2.258", "H -1.286 -2.151 -1.006", "H 0.007 -3.189 -1.388", "H -0.064 2.544 2.485", "H -0.615 1.808 1.216", "H -2.797 -0.675 0.594", "H -1.723 0.112 -0.216", "H -0.502 2.081 -1.187", "H -1.090 3.525 -1.325"]}, "notes_on_the_results": {"doubts": ["The structures' own method gives a barrier 32 kJ/mol higher, so ωB97M-V's own saddle may lie elsewhere."]}, "run_times": ["search by a learned potential (OrbMol-v2) plus a model of solvation (27 atoms): 890 s on 32 vCPUs (AMD EPYC).", "convergence of saddles, with the descents to their ends, by B3LYP-D4 in C-PCM water, in PySCF, 7 runs (27 atoms): 423 to 1,029 s each on 8 vCPUs (AMD EPYC, Intel Xeon).", "relaxation of the lowest candidates by B3LYP-D4 in C-PCM water, in PySCF, 3 runs (27 atoms): 393 to 556 s each on 8 vCPUs (AMD EPYC).", "vibrations by B3LYP-D4 in C-PCM water, in PySCF, 7 runs (14 to 27 atoms): 122 to 1,179 s each on 16 vCPUs (AMD EPYC, Intel Xeon).", "def2-TZVPD single points in PySCF, in four functionals in SMD water, and in ωB97M-V also in C-PCM and a vacuum, 12 runs (5 to 27 atoms): 22 to 1,345 s each on 4 vCPUs (AMD EPYC).", "search by a learned potential (OrbMol-v2) plus a model of solvation, 3 runs (13 to 14 atoms): 100 to 217 s each on 16 vCPUs (AMD EPYC, Intel Xeon).", "relaxation of the lowest candidates by B3LYP-D4 in C-PCM water, in PySCF, 5 runs (5 to 14 atoms): 18 to 193 s each on 4 vCPUs (AMD EPYC).", "vibrations by B3LYP-D4 in C-PCM water, in PySCF, 4 runs (5 to 14 atoms): 10 to 393 s each on 4 vCPUs (AMD EPYC).", "search by a learned potential (OrbMol-v2) plus a model of solvation, 2 runs (5 atoms): 12 to 72 s each on 4 vCPUs (AMD EPYC)."]}